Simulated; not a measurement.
{"formula": "Cs3TaS4", "space_group": "Pnma", "property": "infrared spectrum", "method": {"name": "r²SCAN+rVV10, from the harmonic vibrations at Γ and the Born charges, with the response to a field in r²SCAN", "program": "dft", "known_error": "In our tests of r²SCAN on 200 measured infrared and Raman lines of 41 crystals, half of the frequencies were within 1.6% and nine in ten within 7%, soft ones worst, but no intensity was compared with a measurement."}, "notes": ["By symmetry, the optical modes are 14Ag + 10B1g + 14B2g + 10B3g, seen in Raman spectra alone; 13B1u + 9B2u + 13B3u, seen in infrared spectra alone; and 10Au, seen in neither.", "Only a few kinds of bond are examined in naming a mode's motion, so it may also stretch others.", "The lines are at their harmonic, transverse frequencies. Stability away from Γ wasn't calculated. Intensities are areas, averaged over directions and for a mole of the formula as it's written. A relative one has the largest as 100, and is null where symmetry forbids the line. Brackets give the direction of the field that is absorbed. Only the main shares of the kinetic energy are given.", "The values leave out spin–orbit coupling.", "The remaining notes are on the crystal's structure and ground state.", "The gap in r²SCAN+rVV10 is typically 20 to 30% too narrow, by our tests."], "caution": "Some of these results are doubtful; see the notes after them.", "values": {"infrared_active_lines": 35, "strongest_line_cm-1": 415, "its_intensity_km_per_mol": 402, "total_intensity_km_per_mol": 1446, "highest_polar_longitudinal_frequency_cm-1": 444, "lines": [{"frequency_cm-1": 18, "symmetry": "B3g", "relative_intensity": null, "raman_active": true, "kinetic_energy": "Cs 75%"}, {"frequency_cm-1": 23, "symmetry": "B1g", "relative_intensity": null, "raman_active": true, "kinetic_energy": "Cs 80%"}, {"frequency_cm-1": 28, "symmetry": "Au", "relative_intensity": null, "raman_active": false, "kinetic_energy": "Cs 83%"}, {"frequency_cm-1": 33, "symmetry": "B1u (∥ c)", "relative_intensity": 0, "raman_active": false, "kinetic_energy": "Cs 55%, Ta 29%, S 16%"}, {"frequency_cm-1": 33, "symmetry": "B2u (∥ b)", "relative_intensity": 5, "raman_active": false, "kinetic_energy": "Cs 78%"}, {"frequency_cm-1": 38, "symmetry": "B2g", "relative_intensity": null, "raman_active": true, "kinetic_energy": "Cs 57%, Ta 28%, S 15%"}, {"frequency_cm-1": 39, "symmetry": "Ag", "relative_intensity": null, "raman_active": true, "kinetic_energy": "Cs 68%, Ta 22%"}, {"frequency_cm-1": 40, "symmetry": "Au", "relative_intensity": null, "raman_active": false, "kinetic_energy": "Cs 55%, Ta 27%, S 17%"}, {"frequency_cm-1": 41, "symmetry": "Au", "relative_intensity": null, "raman_active": false, "kinetic_energy": "Cs 67%, S 30%"}, {"frequency_cm-1": 41, "symmetry": "Ag", "relative_intensity": null, "raman_active": true, "kinetic_energy": "Cs 54%, Ta 27%, S 19%"}, {"frequency_cm-1": 43, "symmetry": "B3g", "relative_intensity": null, "raman_active": true, "kinetic_energy": "Cs 68%, Ta 18%"}, {"frequency_cm-1": 45, "symmetry": "B2g", "relative_intensity": null, "raman_active": true, "kinetic_energy": "Cs 68%, Ta 20%"}, {"frequency_cm-1": 46, "symmetry": "B3u (∥ a)", "relative_intensity": 0, "raman_active": false, "kinetic_energy": "Cs 96%"}, {"frequency_cm-1": 46, "symmetry": "B2u (∥ b)", "relative_intensity": 0, "raman_active": false, "kinetic_energy": "Cs 77%, S 23%"}, {"frequency_cm-1": 49, "symmetry": "Ag", "relative_intensity": null, "raman_active": true, "kinetic_energy": "Cs 82%"}, {"frequency_cm-1": 49, "symmetry": "B1g", "relative_intensity": null, "raman_active": true, "kinetic_energy": "Cs 75%, S 18%"}, {"frequency_cm-1": 50, "symmetry": "B1u (∥ c)", "relative_intensity": 0, "raman_active": false, "kinetic_energy": "Cs 86%"}, {"frequency_cm-1": 52, "symmetry": "Ag", "relative_intensity": null, "raman_active": true, "kinetic_energy": "Cs 87%"}, {"frequency_cm-1": 52, "symmetry": "B3u (∥ a)", "relative_intensity": 0, "raman_active": false, "kinetic_energy": "Cs 76%, Ta 15%"}, {"frequency_cm-1": 53, "symmetry": "B3u (∥ a)", "relative_intensity": 0, "raman_active": false, "kinetic_energy": "Cs 82%"}, {"frequency_cm-1": 56, "symmetry": "B3g", "relative_intensity": null, "raman_active": true, "kinetic_energy": "Cs 59%, S 30%"}, {"frequency_cm-1": 56, "symmetry": "B2u (∥ b)", "relative_intensity": 1, "raman_active": false, "kinetic_energy": "Cs 94%"}, {"frequency_cm-1": 58, "symmetry": "B2g", "relative_intensity": null, "raman_active": true, "kinetic_energy": "Cs 83%"}, {"frequency_cm-1": 58, "symmetry": "Au", "relative_intensity": null, "raman_active": false, "kinetic_energy": "Cs 88%"}, {"frequency_cm-1": 59, "symmetry": "Ag", "relative_intensity": null, "raman_active": true, "kinetic_energy": "Cs 83%"}, {"frequency_cm-1": 61, "symmetry": "B1g", "relative_intensity": null, "raman_active": true, "kinetic_energy": "Cs 79%"}, {"frequency_cm-1": 62, "symmetry": "B1g", "relative_intensity": null, "raman_active": true, "kinetic_energy": "Cs 88%"}, {"frequency_cm-1": 62, "symmetry": "B1u (∥ c)", "relative_intensity": 0, "raman_active": false, "kinetic_energy": "Cs 94%"}, {"frequency_cm-1": 63, "symmetry": "B2g", "relative_intensity": null, "raman_active": true, "kinetic_energy": "Cs 93%"}, {"frequency_cm-1": 64, "symmetry": "B1g", "relative_intensity": null, "raman_active": true, "kinetic_energy": "Cs 54%, Ta 28%, S 19%"}, {"frequency_cm-1": 64, "symmetry": "B3g", "relative_intensity": null, "raman_active": true, "kinetic_energy": "Cs 94%"}, {"frequency_cm-1": 67, "symmetry": "B2g", "relative_intensity": null, "raman_active": true, "kinetic_energy": "Cs 91%"}, {"frequency_cm-1": 72, "symmetry": "B1u (∥ c)", "relative_intensity": 0, "raman_active": false, "kinetic_energy": "Cs 90%"}, {"frequency_cm-1": 73, "symmetry": "B2u (∥ b)", "relative_intensity": 6, "raman_active": false, "kinetic_energy": "Cs 55%, S 34%"}, {"frequency_cm-1": 73, "symmetry": "Au", "relative_intensity": null, "raman_active": false, "kinetic_energy": "Cs 69%, S 25%"}, {"frequency_cm-1": 74, "symmetry": "B3u (∥ a)", "relative_intensity": 0, "raman_active": false, "kinetic_energy": "Cs 38%, Ta 38%, S 25%", "motion": "shifts TaS₄ groups"}, {"frequency_cm-1": 75, "symmetry": "B3g", "relative_intensity": null, "raman_active": true, "kinetic_energy": "Cs 77%"}, {"frequency_cm-1": 79, "symmetry": "B1u (∥ c)", "relative_intensity": 15, "raman_active": false, "kinetic_energy": "Cs 42%, Ta 38%, S 21%", "motion": "shifts TaS₄ groups"}, {"frequency_cm-1": 79, "symmetry": "B2g", "relative_intensity": null, "raman_active": true, "kinetic_energy": "Ta 45%, Cs 35%, S 21%", "motion": "shifts TaS₄ groups"}, {"frequency_cm-1": 80, "symmetry": "B3u (∥ a)", "relative_intensity": 4, "raman_active": false, "kinetic_energy": "Cs 80%"}, {"frequency_cm-1": 81, "symmetry": "Ag", "relative_intensity": null, "raman_active": true, "kinetic_energy": "Cs 44%, Ta 37%, S 19%"}, {"frequency_cm-1": 83, "symmetry": "B2g", "relative_intensity": null, "raman_active": true, "kinetic_energy": "Cs 62%, Ta 21%, S 17%"}, {"frequency_cm-1": 84, "symmetry": "B3u (∥ a)", "relative_intensity": 13, "raman_active": false, "kinetic_energy": "Cs 59%, Ta 27%"}, {"frequency_cm-1": 84, "symmetry": "B1u (∥ c)", "relative_intensity": 3, "raman_active": false, "kinetic_energy": "Cs 56%, S 22%, Ta 22%"}, {"frequency_cm-1": 86, "symmetry": "Ag", "relative_intensity": null, "raman_active": true, "kinetic_energy": "Cs 67%, Ta 18%, S 16%"}, {"frequency_cm-1": 95, "symmetry": "Au", "relative_intensity": null, "raman_active": false, "kinetic_energy": "S 77%", "motion": "turns TaS₄ groups"}, {"frequency_cm-1": 96, "symmetry": "B3g", "relative_intensity": null, "raman_active": true, "kinetic_energy": "S 65%, Cs 22%", "motion": "turns TaS₄ groups"}, {"frequency_cm-1": 97, "symmetry": "B1g", "relative_intensity": null, "raman_active": true, "kinetic_energy": "S 68%, Ta 17%", "motion": "turns TaS₄ groups"}, {"frequency_cm-1": 102, "symmetry": "B2u (∥ b)", "relative_intensity": 2, "raman_active": false, "kinetic_energy": "S 79%, Cs 18%", "motion": "turns TaS₄ groups"}, {"frequency_cm-1": 104, "symmetry": "B2u (∥ b)", "relative_intensity": 4, "raman_active": false, "kinetic_energy": "S 67%, Cs 21%", "motion": "turns TaS₄ groups"}, {"frequency_cm-1": 105, "symmetry": "B3g", "relative_intensity": null, "raman_active": true, "kinetic_energy": "S 98%", "motion": "turns TaS₄ groups"}, {"frequency_cm-1": 108, "symmetry": "B2g", "relative_intensity": null, "raman_active": true, "kinetic_energy": "S 90%", "motion": "turns TaS₄ groups"}, {"frequency_cm-1": 109, "symmetry": "B3u (∥ a)", "relative_intensity": 0, "raman_active": false, "kinetic_energy": "S 87%", "motion": "turns TaS₄ groups"}, {"frequency_cm-1": 109, "symmetry": "B1g", "relative_intensity": null, "raman_active": true, "kinetic_energy": "S 92%", "motion": "turns TaS₄ groups"}, {"frequency_cm-1": 110, "symmetry": "B1u (∥ c)", "relative_intensity": 0, "raman_active": false, "kinetic_energy": "S 77%, Cs 18%", "motion": "turns TaS₄ groups"}, {"frequency_cm-1": 110, "symmetry": "Ag", "relative_intensity": null, "raman_active": true, "kinetic_energy": "S 86%", "motion": "turns TaS₄ groups"}, {"frequency_cm-1": 112, "symmetry": "Au", "relative_intensity": null, "raman_active": false, "kinetic_energy": "S 71%, Cs 23%", "motion": "turns TaS₄ groups"}, {"frequency_cm-1": 156, "symmetry": "B1u (∥ c)", "relative_intensity": 2, "raman_active": false, "kinetic_energy": "S 88%", "motion": "bends TaS₄ groups"}, {"frequency_cm-1": 157, "symmetry": "B2g", "relative_intensity": null, "raman_active": true, "kinetic_energy": "S 89%", "motion": "bends TaS₄ groups"}, {"frequency_cm-1": 159, "symmetry": "Ag", "relative_intensity": null, "raman_active": true, "kinetic_energy": "S 88%", "motion": "bends TaS₄ groups"}, {"frequency_cm-1": 163, "symmetry": "B3u (∥ a)", "relative_intensity": 2, "raman_active": false, "kinetic_energy": "S 90%", "motion": "bends TaS₄ groups"}, {"frequency_cm-1": 168, "symmetry": "Ag", "relative_intensity": null, "raman_active": true, "kinetic_energy": "S 86%", "motion": "bends TaS₄ groups"}, {"frequency_cm-1": 169, "symmetry": "B3u (∥ a)", "relative_intensity": 4, "raman_active": false, "kinetic_energy": "S 87%", "motion": "bends TaS₄ groups"}, {"frequency_cm-1": 169, "symmetry": "Au", "relative_intensity": null, "raman_active": false, "kinetic_energy": "S 94%", "motion": "bends TaS₄ groups"}, {"frequency_cm-1": 170, "symmetry": "B2u (∥ b)", "relative_intensity": 4, "raman_active": false, "kinetic_energy": "S 92%", "motion": "bends TaS₄ groups"}, {"frequency_cm-1": 171, "symmetry": "B1u (∥ c)", "relative_intensity": 4, "raman_active": false, "kinetic_energy": "S 85%", "motion": "bends TaS₄ groups"}, {"frequency_cm-1": 172, "symmetry": "B1g", "relative_intensity": null, "raman_active": true, "kinetic_energy": "S 97%", "motion": "bends TaS₄ groups"}, {"frequency_cm-1": 173, "symmetry": "B2g", "relative_intensity": null, "raman_active": true, "kinetic_energy": "S 87%", "motion": "bends TaS₄ groups"}, {"frequency_cm-1": 176, "symmetry": "B3u (∥ a)", "relative_intensity": 5, "raman_active": false, "kinetic_energy": "S 93%", "motion": "bends TaS₄ groups"}, {"frequency_cm-1": 176, "symmetry": "Ag", "relative_intensity": null, "raman_active": true, "kinetic_energy": "S 93%", "motion": "bends TaS₄ groups"}, {"frequency_cm-1": 177, "symmetry": "B3g", "relative_intensity": null, "raman_active": true, "kinetic_energy": "S 98%", "motion": "bends TaS₄ groups"}, {"frequency_cm-1": 177, "symmetry": "Au", "relative_intensity": null, "raman_active": false, "kinetic_energy": "S 92%", "motion": "bends TaS₄ groups"}, {"frequency_cm-1": 179, "symmetry": "B3g", "relative_intensity": null, "raman_active": true, "kinetic_energy": "S 86%", "motion": "bends TaS₄ groups"}, {"frequency_cm-1": 181, "symmetry": "B2g", "relative_intensity": null, "raman_active": true, "kinetic_energy": "S 93%", "motion": "bends TaS₄ groups"}, {"frequency_cm-1": 181, "symmetry": "B1g", "relative_intensity": null, "raman_active": true, "kinetic_energy": "S 90%", "motion": "bends TaS₄ groups"}, {"frequency_cm-1": 183, "symmetry": "B1u (∥ c)", "relative_intensity": 0, "raman_active": false, "kinetic_energy": "S 95%", "motion": "bends TaS₄ groups"}, {"frequency_cm-1": 184, "symmetry": "B2u (∥ b)", "relative_intensity": 4, "raman_active": false, "kinetic_energy": "S 93%", "motion": "bends TaS₄ groups"}, {"frequency_cm-1": 411, "symmetry": "Ag", "relative_intensity": null, "raman_active": true, "kinetic_energy": "S 80%, Ta 20%", "motion": "stretches Ta–S antisymmetrically"}, {"frequency_cm-1": 411, "symmetry": "B3u (∥ a)", "relative_intensity": 69, "raman_active": false, "kinetic_energy": "S 79%, Ta 21%", "motion": "stretches Ta–S antisymmetrically"}, {"frequency_cm-1": 414, "symmetry": "B1u (∥ c)", "relative_intensity": 52, "raman_active": false, "kinetic_energy": "S 79%, Ta 21%", "motion": "stretches Ta–S antisymmetrically"}, {"frequency_cm-1": 415, "symmetry": "B2u (∥ b)", "relative_intensity": 100, "raman_active": false, "kinetic_energy": "S 79%, Ta 21%", "motion": "stretches Ta–S antisymmetrically"}, {"frequency_cm-1": 415, "symmetry": "Au", "relative_intensity": null, "raman_active": false, "kinetic_energy": "S 78%, Ta 22%", "motion": "stretches Ta–S antisymmetrically"}, {"frequency_cm-1": 416, "symmetry": "Ag", "relative_intensity": null, "raman_active": true, "kinetic_energy": "S 80%, Ta 20%", "motion": "stretches Ta–S antisymmetrically"}, {"frequency_cm-1": 417, "symmetry": "B2g", "relative_intensity": null, "raman_active": true, "kinetic_energy": "S 80%, Ta 20%", "motion": "stretches Ta–S antisymmetrically"}, {"frequency_cm-1": 417, "symmetry": "B1u (∥ c)", "relative_intensity": 39, "raman_active": false, "kinetic_energy": "S 80%, Ta 20%", "motion": "stretches Ta–S antisymmetrically"}, {"frequency_cm-1": 424, "symmetry": "B3g", "relative_intensity": null, "raman_active": true, "kinetic_energy": "S 79%, Ta 21%", "motion": "stretches Ta–S antisymmetrically"}, {"frequency_cm-1": 426, "symmetry": "B3u (∥ a)", "relative_intensity": 17, "raman_active": false, "kinetic_energy": "S 80%, Ta 20%", "motion": "stretches Ta–S antisymmetrically"}, {"frequency_cm-1": 428, "symmetry": "B2g", "relative_intensity": null, "raman_active": true, "kinetic_energy": "S 80%, Ta 20%", "motion": "stretches Ta–S antisymmetrically"}, {"frequency_cm-1": 433, "symmetry": "B1g", "relative_intensity": null, "raman_active": true, "kinetic_energy": "S 80%, Ta 20%", "motion": "stretches Ta–S antisymmetrically"}, {"frequency_cm-1": 442, "symmetry": "B3u (∥ a)", "relative_intensity": 0, "raman_active": false, "kinetic_energy": "S 100%", "motion": "stretches Ta–S symmetrically"}, {"frequency_cm-1": 443, "symmetry": "B1u (∥ c)", "relative_intensity": 1, "raman_active": false, "kinetic_energy": "S 100%", "motion": "stretches Ta–S symmetrically"}, {"frequency_cm-1": 443, "symmetry": "Ag", "relative_intensity": null, "raman_active": true, "kinetic_energy": "S 100%", "motion": "stretches Ta–S symmetrically"}, {"frequency_cm-1": 443, "symmetry": "B2g", "relative_intensity": null, "raman_active": true, "kinetic_energy": "S 99%", "motion": "stretches Ta–S symmetrically"}]}, "structure": {"cell": {"a": 9.91, "b": 11.494, "c": 9.93}, "sites": [["Cs", "4c", 0.1492, 0.25, 0.0872], ["Cs", "8d", 0.0461, 0.5393, 0.2915], ["Ta", "4c", 0.2222, 0.25, 0.5179], ["S", "4c", 0.0095, 0.25, 0.43], ["S", "4c", 0.2076, 0.25, 0.7461], ["S", "8d", 0.1678, 0.5861, 0.9522]], "relaxed_in": "r²SCAN+rVV10", "starting_structure": "a measured one from the Crystallography Open Database"}, "ground_state": {"method": "r²SCAN+rVV10", "program": "dft", "energy_above_hull_meV_per_atom": 0, "magnetic_order": "none"}, "notes_on_the_results": {"notes": ["The Born charges, as means over directions and each element's atoms, are 1.31 for Cs, 2.44 for Ta and −1.59 for S. A line's dipole needn't follow from the mean Born charges, since their principal values run from 1.05 to 1.62 for Cs and from −2.94 to −0.85 for S.", "The lowest vibration at Γ, at 18 cm⁻¹, is too near zero to tell whether the crystal would distort."]}, "run_times": {"this_property": ["r²SCAN+rVV10 finite-difference Γ-point phonons with their ground state (32 atoms, 8 k-points): 5.3 min on 16 vCPUs (Intel Xeon).", "r²SCAN DFPT permittivity and Born charges with their ground state (32 atoms, 8 k-points, further k-points of its own for the field's response): 60 s on 16 vCPUs (AMD EPYC).", "Together these used 1.7 vCPU-hours."]}}